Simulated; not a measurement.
{"formula": "Gd2Mo3O12", "space_group": "Pba2", "property": "effective masses", "method": {"name": "r²SCAN without spin–orbit coupling or phonons, as the bare bands' conductivity masses, averaged over each edge's carriers at 300 K", "program": "The DFT code and BoltzTraP2 26.3.1", "known_error": "We have no test on magnets or on bands as narrow as its electrons' and holes', whose masses depend strongly on the functional, and whose real carriers often hop as small polarons."}, "notes": ["A carrier's mass is the harmonic mean over directions.", "The distance to the next band is the least at one k-point, among the states within 0.1 eV of the edge.", "Spin–orbit coupling on its heavy atoms can change the masses markedly.", "The moments are held in their order, which a real crystal may have lost at 300 K. Another order, even of nearly the same energy, can halve or double a heavy mass.", "Values are capped at 50 mₑ. A heavier mass is only rough, and the interpolation's noise can make it far too light.", "Coordinates of k are in the reciprocal axes of the conventional cell.", "The remaining notes are on the crystal's structure and ground state.", "A real form can lie above another if it is made at high pressure or temperature. DFT can also misrank two forms, as r²SCAN puts rutile above anatase, and hcp Co above bcc.", "In a wide-gap oxide of Ti, V, Nb, Ta, Mo or W, the gap in r²SCAN is typically 0 to 15% below the measured edge of absorption, by our tests.", "r²SCAN can choose the wrong magnetic order, or give one to a crystal that really has none."], "caution": "Some of these results are doubtful; see the notes after them.", "values": {"electron_mass_mₑ": 3.2, "electron_masses_by_direction_mₑ": {"along c": 2.4, "along b": 3.8, "along a": 3.8}, "electron_density_of_states_mass_mₑ": 2.8, "effective_density_of_conduction_states_at_300_K_per_cm3": 1.2e+20, "conduction_bottom_at": "Γ", "distance_to_the_next_conduction_band_of_its_spin_eV": 0.0, "hole_mass_mₑ": "over 50", "hole_masses_by_direction_mₑ": {"along b": 38, "along a": "over 50", "along c": "over 50"}, "hole_density_of_states_mass_mₑ": 24, "effective_density_of_valence_states_at_300_K_per_cm3": 2.9e+21, "valence_top_at": "zone-boundary point k = (0.5, 0, 0)", "distance_to_the_next_valence_band_of_its_spin_eV": 0.0}, "structure": {"cell": {"a": 10.443, "b": 10.404, "c": 10.712}, "sites": [["Gd", "4c", 0.0049, 0.1889, 0], ["Gd", "4c", 0.1886, 0.4924, 0.4744], ["Mo", "4c", 0.0123, 0.2056, 0.3808], ["Mo", "4c", 0.2069, 0.5031, 0.0944], ["Mo", "4c", 0.2426, 0.7419, 0.7376], ["O", "4c", 0.0058, 0.6288, 0.4261], ["O", "4c", 0.0108, 0.1924, 0.2178], ["O", "4c", 0.117, 0.384, 0.0178], ["O", "4c", 0.125, 0.8165, 0.8308], ["O", "4c", 0.1282, 0.9934, 0.0464], ["O", "4c", 0.1121, 0.8859, 0.4461], ["O", "4c", 0.1442, 0.1696, 0.8371], ["O", "4c", 0.1544, 0.6587, 0.057], ["O", "4c", 0.1644, 0.1568, 0.4323], ["O", "4c", 0.1709, 0.623, 0.6439], ["O", "4c", 0.1822, 0.3548, 0.6393], ["O", "4c", 0.1959, 0.4775, 0.2559]], "relaxed_in": "r²SCAN", "starting_structure": "a measured one from the Crystallography Open Database"}, "ground_state": {"method": "r²SCAN", "program": "dft", "energy_above_hull_meV_per_atom": 9, "magnetic_order": "antiferromagnetic", "kind_of_order_is_decided_in_this_method": false}, "notes_on_the_results": {"notes": ["Holes, whose edge lies at the zone-boundary point k = (0.5, 0, 0): 38.0 mₑ along b, 62 along a and 260 along c, with a harmonic mean of 65. Their density-of-states mass, with all bands and valleys, is 23.6 mₑ. Two bands of one spin meet at the edge.", "The conduction bottom may be gadolinium's empty 4f level, as it chiefly was in 13 of the 29 crystals with Gd and a gap over 4 eV whose edges we analysed. The electrons' masses then depend strongly on where that level falls, and in one repeat a second code's was nearly three times as heavy.", "The remaining notes are on the crystal's structure and ground state.", "The crystal lies 9 meV per atom above another structure of this formula, a measured one (COD 4002087) in space group C2/c.", "The magnetic order is undecided, since the lowest states are too close to rank with confidence."]}, "run_times": {"this_property": ["r²SCAN single point with band energies, 13 runs (68 atoms, 36 k-points, spin-polarised): from 3.1 min (bands at 1 k-point) to 11 min (bands at 116 k-points) on 16 vCPUs (AMD EPYC), summing to 1.9 h.", "BoltzTraP2, band interpolation and Boltzmann transport (68 atoms, 64 bands, 489 irreducible k-points): 10 s on 4 vCPUs (AMD EPYC).", "Together these used 30 vCPU-hours."]}}